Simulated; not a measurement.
{"series": "an adatom's exchange into the top layer, as the strain changes (dopant: Ge; crystal: Si; face: (001)-2×1; cover: none)", "what_changes": "the strain", "about": "These values are gathered from the members' own records, and the series may have further members that aren't given here. A pair of members is compared in the methods that have both. The methods disagree on it if two put it in opposite orders, each by more than any stated margin, and it's otherwise too close to tell if one is within that margin. Signs are counted likewise. A percentage is null where the mean size is within the margin. Agreement between methods doesn't show that they're right.", "quantities": [{"quantity": "the barrier from the lowest earlier minimum on the surface to the saddle, in eV", "methods_and_checks": ["Plane-wave PAW DFT on slabs in the DFT code, with no zero-point terms. A learned potential proposed the structures, r²SCAN+rVV10 converged them, and any other method is a single point on those. This sort of step hasn't been checked against measurements. Where 17 of our saddles' energies from the gas were set against experiments, mostly for small molecules on silicon and metals, r²SCAN+rVV10 was off by 0.38 eV on average (70% of their mean size), and too low in 16. On the same structures the error was 0.30 eV (55%) in rev-vdW-DF2, 0.28 eV (51%) in RPBE. RPBE has no dispersion term, so can put a state that dispersion binds, as it does a large adsorbed molecule, far too high. The methods' agreement is therefore also counted without it."], "members": [{"member": "strained by −3.0% in its plane", "note": "Its own record lists a doubt. ", "r²SCAN+rVV10": 1.29, "HSE06-D3(BJ)": 1.42, "rev-vdW-DF2": 1.21, "RPBE": 1.25}, {"member": "strained by −1.5% in its plane", "note": "Its own record lists a doubt. In one of its states a bare dimer is flat, and the methods disagree on what that costs. ", "r²SCAN+rVV10": 1.3, "HSE06-D3(BJ)": 1.4, "rev-vdW-DF2": 1.21, "RPBE": 1.27}, {"member": "none", "note": "Its own record says why its value may be off, so it's left out here."}, {"member": "strained by +1.5% in its plane", "note": "Its own record lists a doubt. In one of its states a bare dimer is flat, and the methods disagree on what that costs. The program warned of one of its states in HSE06-D3(BJ).", "r²SCAN+rVV10": 1.21, "HSE06-D3(BJ)": 1.33, "rev-vdW-DF2": 1.17, "RPBE": 1.25}, {"member": "strained by +3.0% in its plane", "note": "Its own record lists a doubt. In one of its states a bare dimer is flat, and the methods disagree on what that costs. The program warned of one of its states in rev-vdW-DF2.", "r²SCAN+rVV10": 1.37, "HSE06-D3(BJ)": 1.46, "rev-vdW-DF2": 1.47, "RPBE": 1.52}], "agreement": {"margin": 0.03, "all methods but RPBE": {"on_each_member's_sign": {"agree": 4, "disagree": 0}, "on_each_pair's_order": {"agree": 5, "disagree": 0, "too_close_to_tell": 1}}, "all methods": {"on_each_member's_sign": {"agree": 4, "disagree": 0}, "on_each_pair's_order": {"agree": 3, "disagree": 0, "too_close_to_tell": 3}}, "HSE06-D3(BJ) against r²SCAN+rVV10": {"on_each_member's_sign": {"agree": 4, "disagree": 0}, "on_each_pair's_order": {"agree": 5, "disagree": 0, "too_close_to_tell": 1}, "mean_difference": 0.11, "mean_absolute_difference_as_percent_of_the_mean_size": 8.5, "mean_absolute_difference_in_changes_between_members_as_percent_of_their_mean_size": 28.6}, "rev-vdW-DF2 against r²SCAN+rVV10": {"on_each_member's_sign": {"agree": 4, "disagree": 0}, "on_each_pair's_order": {"agree": 5, "disagree": 0, "too_close_to_tell": 1}, "mean_difference": -0.0275, "mean_absolute_difference_as_percent_of_the_mean_size": 6.0, "mean_absolute_difference_in_changes_between_members_as_percent_of_their_mean_size": 124.5}, "RPBE against r²SCAN+rVV10": {"on_each_member's_sign": {"agree": 4, "disagree": 0}, "on_each_pair's_order": {"agree": 3, "disagree": 0, "too_close_to_tell": 3}, "mean_difference": 0.03, "mean_absolute_difference_as_percent_of_the_mean_size": 5.0, "mean_absolute_difference_in_changes_between_members_as_percent_of_their_mean_size": 130.6}}}, {"quantity": "the largest rise on the whole way from the reactants to the products, any desorption included, in eV", "methods_and_checks": ["Plane-wave PAW DFT on slabs in the DFT code, with no zero-point terms. A learned potential proposed the structures, r²SCAN+rVV10 converged them, and any other method is a single point on those. This sort of step hasn't been checked against measurements. Where 17 of our saddles' energies from the gas were set against experiments, mostly for small molecules on silicon and metals, r²SCAN+rVV10 was off by 0.38 eV on average (70% of their mean size), and too low in 16. On the same structures the error was 0.30 eV (55%) in rev-vdW-DF2, 0.28 eV (51%) in RPBE. RPBE has no dispersion term, so can put a state that dispersion binds, as it does a large adsorbed molecule, far too high. The methods' agreement is therefore also counted without it."], "members": [{"member": "strained by −3.0% in its plane", "note": "Its own record lists a doubt. ", "r²SCAN+rVV10": 1.29, "HSE06-D3(BJ)": 1.42, "rev-vdW-DF2": 1.21, "RPBE": 1.25}, {"member": "strained by −1.5% in its plane", "note": "Its own record lists a doubt. In one of its states a bare dimer is flat, and the methods disagree on what that costs. ", "r²SCAN+rVV10": 1.3, "HSE06-D3(BJ)": 1.4, "rev-vdW-DF2": 1.21, "RPBE": 1.27}, {"member": "none", "note": "Its own record says why its value may be off, so it's left out here."}, {"member": "strained by +1.5% in its plane", "note": "Its own record lists a doubt. In one of its states a bare dimer is flat, and the methods disagree on what that costs. The program warned of one of its states in HSE06-D3(BJ).", "r²SCAN+rVV10": 1.21, "HSE06-D3(BJ)": 1.33, "rev-vdW-DF2": 1.17, "RPBE": 1.25}, {"member": "strained by +3.0% in its plane", "note": "Its own record lists a doubt. In one of its states a bare dimer is flat, and the methods disagree on what that costs. The program warned of one of its states in rev-vdW-DF2.", "r²SCAN+rVV10": 1.37, "HSE06-D3(BJ)": 1.46, "rev-vdW-DF2": 1.47, "RPBE": 1.52}], "agreement": {"margin": 0.03, "all methods but RPBE": {"on_each_member's_sign": {"agree": 4, "disagree": 0}, "on_each_pair's_order": {"agree": 5, "disagree": 0, "too_close_to_tell": 1}}, "all methods": {"on_each_member's_sign": {"agree": 4, "disagree": 0}, "on_each_pair's_order": {"agree": 3, "disagree": 0, "too_close_to_tell": 3}}, "HSE06-D3(BJ) against r²SCAN+rVV10": {"on_each_member's_sign": {"agree": 4, "disagree": 0}, "on_each_pair's_order": {"agree": 5, "disagree": 0, "too_close_to_tell": 1}, "mean_difference": 0.11, "mean_absolute_difference_as_percent_of_the_mean_size": 8.5, "mean_absolute_difference_in_changes_between_members_as_percent_of_their_mean_size": 28.6}, "rev-vdW-DF2 against r²SCAN+rVV10": {"on_each_member's_sign": {"agree": 4, "disagree": 0}, "on_each_pair's_order": {"agree": 5, "disagree": 0, "too_close_to_tell": 1}, "mean_difference": -0.0275, "mean_absolute_difference_as_percent_of_the_mean_size": 6.0, "mean_absolute_difference_in_changes_between_members_as_percent_of_their_mean_size": 124.5}, "RPBE against r²SCAN+rVV10": {"on_each_member's_sign": {"agree": 4, "disagree": 0}, "on_each_pair's_order": {"agree": 3, "disagree": 0, "too_close_to_tell": 3}, "mean_difference": 0.03, "mean_absolute_difference_as_percent_of_the_mean_size": 5.0, "mean_absolute_difference_in_changes_between_members_as_percent_of_their_mean_size": 130.6}}}, {"quantity": "the reaction energy, in eV"}]}